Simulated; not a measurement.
{"formula": "CaYTi2O6", "space_group": "Pc", "property": "relaxed structure and formation energy", "method": {"name": "r²SCAN+U (U = 1.4 eV on Ti)", "program": "dft", "known_error": "On oxides and halides with a U in our tests, it missed measured formation enthalpies by 0.03 eV per atom and volumes by 1% on average. Its competing phases and elements may have used any of our builds. Put on one zero, their energies agreed within 0.13 meV per atom in nine of ten, but about one magnetic run in fifty ended in another state."}, "notes": ["A learned potential took the relaxation's first steps, and DFT finished it. No distortion of lower symmetry was looked for, except any that an order of spins or orbitals brings, so the crystal may be unstable against one.", "The hull is built from a list of measured and predicted phases of these elements, in the same method. Most of those were relaxed by a learned potential and then loosely by DFT, which in a few left the potential's cell as it was.", "The energies of the metals with a U, and of O₂, F₂ and Cl₂, each have a shift that is fitted to measured formation enthalpies.", "A label such as Ti1 counts that element's sites, in the structure's order.", "The formation energy is relative to fcc Ca, hcp Y (ferromagnetic in r²SCAN, unlike the real metal; the moments lower that metal by about 40 meV per Y atom), Ti's fitted energy and O₂'s fitted energy.", "In our tests on six oxides and oxyhalides of Ti or V with one d electron, the gap in r²SCAN with a U was 0.1 to 0.7 eV too narrow in three, but about 0.8 too wide in the three whose measured gaps are only 0.1 to 0.2 eV.", "r²SCAN+U can choose the wrong magnetic order, or give one to a crystal that really has none.", "A U can give moments to a compound with one d electron that really has none, as it does the metal SrVO₃, and VO₂, whose ions really pair.", "With a U, an order of the d orbitals can distort a crystal far more than it really does."], "caution": "Some of these results are doubtful; see the notes after them.", "values": {"formation_energy_eV_per_atom": -3.526, "energy_above_hull_meV_per_atom": 1, "band_gap_eV": 0.5, "gap_is_direct": false, "least_direct_gap_eV": 0.83, "density_g_per_cm3": 4.67, "volume_Å3_per_atom": 11.41, "magnetic_order": "ferromagnetic", "kind_of_order_is_decided_in_this_method": true, "net_moment_μB_per_formula_unit": 1.0, "dimensions_of_bonding": 3, "is_polar": true, "nearest_neighbours_Å": {"Ti–O": 1.94, "Y–O": 2.25, "Ca–O": 2.3}, "neighbours": {"Ca": "8 O at 2.30 to 2.72 Å [1 more O at 3.13 Å]", "Y": "8 O at 2.25 to 2.72 Å [1 more O at 3.21 Å]", "Ti1": "6 O at 1.94 to 2.01 Å [TiO₆ octahedron, angles 87 to 94°]", "Ti2": "6 O at 1.99 to 2.07 Å [TiO₆ octahedron, angles 86 to 94°]", "O1 and O3": "2 Ti at 1.94 to 2.07 Å (144 to 145° apart), 1 Y at 2.29 Å and 2 Ca at 2.60 to 2.72 Å", "O2 and O6": "2 Ti at 1.97 to 2.05 Å (150 to 152° apart), 1 Ca at 2.36 Å and 2 Y at 2.47 to 2.72 Å", "O4 and O5": "2 Ti at 1.95 to 2.06 Å, 1 Y at 2.25 to 2.29 Å and 1 Ca at 2.30 to 2.39 Å"}, "shortest_distances_of_other_pairs_Å": {"Y–Ti": 3.1, "Ca–Ti": 3.12, "Ca–Y": 3.7, "Ti–Ti": 3.81}, "lowest_mixture_of_other_formulas": [{"formula": "Ca3YTi4O12", "space_group": "Pm", "share_of_atoms": 0.667, "formation_energy_eV_per_atom": -3.492, "structure_is_from": "the Materials Project"}, {"formula": "YTiO3", "space_group": "Pnma", "share_of_atoms": 0.333, "formation_energy_eV_per_atom": -3.595, "structure_is_from": "the Materials Project"}], "energy_above_that_mixture_meV_per_atom": 1}, "structure": {"cell": {"a": 5.351, "b": 5.531, "c": 9.344, "beta": 124.41}, "sites": [["Ca", "2a", 0, 0.1986, 0], ["Y", "2a", 0.4732, 0.3139, 0.4991], ["Ti", "2a", 0.2382, 0.2454, 0.7498], ["Ti", "2a", 0.7368, 0.2457, 0.2486], ["O", "2a", 0.1107, 0.0489, 0.3051], ["O", "2a", 0.3872, 0.4652, 0.1973], ["O", "2a", 0.4917, 0.0532, 0.6948], ["O", "2a", 0.5712, 0.2847, 0.9922], ["O", "2a", 0.8877, 0.2179, 0.506], ["O", "2a", 0.9934, 0.4589, 0.7978]], "relaxed_in": "r²SCAN+U (U = 1.4 eV on Ti)", "before_relaxation": {"source": "a calculated one from the Materials Project", "space_group": "Pmn2_1", "cell": {"a": 7.717, "b": 5.587, "c": 5.373}, "sites": [["Ca", "2a", 0, 0.1956, 0], ["Y", "2a", 0, 0.6867, 0.4726], ["Ti", "4b", 0.2495, 0.2471, 0.4877], ["O", "2a", 0, 0.2813, 0.5735], ["O", "2a", 0, 0.7781, 0.8842], ["O", "4b", 0.1978, 0.9467, 0.2949], ["O", "4b", 0.203, 0.4582, 0.1927]]}}, "notes_on_the_results": {"notes": ["The crystal's relaxation began in space group Pmn2_1 with 20 atoms in the primitive cell, and didn't keep that symmetry.", "Through its 8 O, Ca shares faces with 2 Ti, edges with 4 Y and 4 Ti, and corners with 4 Ca, 2 Y and 2 Ti. Through its 8 O, Y shares faces with 2 Ti, edges with 4 Ca and 4 Ti, and corners with 2 Ca, 4 Y and 2 Ti. Through its 6 O, each Ti shares faces with 1 Ca and 1 Y, edges with 2 Ca and 2 Y, and corners with 1 Ca, 1 Y and 6 Ti (Ti–O–Ti 144 to 152°).", "No other structure of this formula was found to lie lower.", "Occupations of the d shells' natural orbitals, out of 1 for each spin, with U = 1.4 eV on Ti: Ti1, majority 0.30, 0.28, 0.25, 0.22, 0.15 and minority 0.29, 0.28, 0.16, 0.15 × 2; Ti2, majority 0.87, 0.25, 0.21, 0.14, 0.12 and minority 0.23, 0.21, 0.12, 0.10, 0.09.", "The electrons with a U may settle in several states, and this is the lowest that a search found in this cell. The orbitals with a U have less symmetry than the starting structure, and the atoms were free to follow.", "The band gap is indirect, from the zone-boundary point k = (0.5, 0, 0) to Γ. Both edges of the gap belong to the majority spin. The least direct gap within one spin lies at a point near k = (0.02, 0, 0.25). Here k is in the reciprocal axes of the conventional cell."]}, "run_times": {"relaxation_and_ground_state": ["The learned potential PET-MAD, first guess at the structure, which DFT may not use (20 atoms): 14 s on 4 vCPUs (Intel Xeon).", "r²SCAN+U single point (20 atoms, 36 k-points, spin-polarised): 48 s on 4 vCPUs (Intel Xeon 6975P-C).", "r²SCAN+U single point (40 atoms, 48 k-points, spin-polarised, light settings): 93 s on 16 vCPUs (AMD EPYC).", "r²SCAN+U search for the lowest filling of the orbitals, 3 runs (20 atoms, spin-polarised, light settings): from 66 s (12 k-points) to 7.9 min (18 k-points) on 4 vCPUs, summing to 11 min.", "r²SCAN+U single point, 10 runs: from 17 s (20 atoms, 24 k-points, spin-polarised, light settings) to 4.7 min (40 atoms, 96 k-points, spin-polarised) on 4 vCPUs, summing to 13 min.", "r²SCAN+U single point, 18 runs (spin-polarised): from 13 s (20 atoms, 90 k-points, light settings) to 4.3 min (40 atoms, 96 k-points) on 16 vCPUs, summing to 20 min.", "r²SCAN+U relaxation (20 atoms, 200 k-points, spin-polarised, 19 steps): 17 s on one H100 GPU.", "r²SCAN+U relaxation (20 atoms, 90 k-points, spin-polarised, 2 steps): 13 s on 16 vCPUs (AMD EPYC).", "r²SCAN+U relaxation, 2 runs (20 atoms): 50 s (90 k-points, 7 steps) and 61 s (200 k-points, 5 steps) on 4 vCPUs.", "r²SCAN+U single point with band energies, 2 runs (20 atoms, 180 k-points, spin-polarised): 2.1 min (bands at 10 k-points) and 3.6 min (bands at 181 k-points) on 4 vCPUs (Intel Xeon 6975P-C).", "r²SCAN+U single point with band energies (20 atoms, 180 k-points, bands at 49 k-points, spin-polarised): 42 s on 16 vCPUs (AMD EPYC).", "Together these used 8.2 vCPU-hours and 17 s of an H100."]}}